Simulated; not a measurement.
{"material": "Al0.75Sc0.25N with Be on 8.33% of the cation sites and O on 8.33% of the anion sites, stress-free", "series": ["Wurtzites with 4 Be on cation sites and 4 O on anion sites, in a cell of 48 formula units, stress-free: the host changes", "Al0.75Sc0.25N with 4 X on cation sites and 4 O on anion sites, in a cell of 48 formula units, stress-free: the element X changes", "Al0.75Sc0.25N with n Be on cation sites and n O on anion sites, in a cell of 48 formula units, stress-free: the number n changes"], "method": "Plane-wave PAW DFT in our DFT code, with static nuclei, in a neutral periodic cell of 48 formula units, Al32Sc12Be4N44O4. Structures were searched with the learned potential PET-MAD, which also proposed the steps, and relaxed on r²SCAN+rVV10's forces at the k-point (¼, ¼, ¼). Values in r²SCAN, PBEsol and LDA are each relaxed again in that functional, on its own lattice, and HSE06's are single points on the r²SCAN+rVV10 structures. Energies, gaps and charges are taken on four k-points that include Γ, after a search for lower electronic states, which also tries spin in the main method, and in the others if the gap is narrow. A gap is between the last filled and the first empty level there, a defect's included. The smooth cutoff is centred at 570 eV, or 510 eV in HSE06. The cell's size and c/a are free, and it keeps its hexagonal or cubic shape. The cations are in one fixed quasi-random arrangement. Coordinations are Hoppe's effective ones, with their weighted bond lengths. PET-MAD tried each compensating vacancy or guest anion on each site in turn, separately in each stress-free phase. The layered structure is the wurtzite's own cell, relaxed with each column's mean buckling held at zero, so it needn't be a minimum. Rock salt and zinc blende have a quasi-random arrangement of their own. Two cells' levels are lined up by the mean electrostatic potential at their N atoms. There is no vibrational, surface or interface energy.", "known_errors": ["The checks against measurements give mean differences, for r²SCAN+rVV10 unless another method is named. Our marks were set beforehand. A value's is in brackets, and changes between compositions or stresses have to be within 50% of their size, with 80% going the right way.", "The lattice constant a, against AlScN and GaScN films: 0.8% off on 13 values (mark 1%); the changes are 31% off; 9 of 9 go the right way. This met our marks.", "The ratio c/a, against AlScN, AlBN, GaScN and ZnMgO films: 0.9% off on 20 values (mark 1.5%); the changes are 33% off; 12 of 12 go the right way. This met our marks.", "The HSE06 gap, against AlScN, AlBN, AlYN and ZnMgO films: 12% off on 13 values (mark 10%); the changes are 39% off; 7 of 8 go the right way. This missed our marks.", "The dopant's share past which rock salt is lower than wurtzite, against where it first appears in films: 33% off on 4 values (mark 25%). This missed our marks. It's 49% against 35 to 40% in AlScN, 37% against 58% in ZnMgO, and 19% against 30% in AlCrN.", "Other dopants weren't checked, nor the effects of vacancies or strain.", "VASP's r²SCAN+rVV10 differs by 1% on 7 energies (of 339 meV per formula unit on average).", "In undoped crystals, on 33 energies (of 350 meV per formula unit on average), the differences from the RPA are 3% for r²SCAN+rVV10, 5% for r²SCAN, 9% for PBEsol, 6% for LDA and 4% for HSE06.", "A doped cell's stress-free phases are searched twice, the second time harder. So a lower form may remain.", "Another quasi-random arrangement of the dopants changed 36 energies between phases by 5% on average, and 27 meV per formula unit at most."], "energy_over_the_wurtzite_phase_meV_per_formula_unit": {"layered hexagonal (held flat)": {"r²SCAN+rVV10": 117.2, "r²SCAN": 128.4, "PBEsol": 82.8, "LDA": 74.3, "HSE06": 119.3, "methods_agree_on_the_sign": "yes"}, "rock salt": {"r²SCAN+rVV10": 162.1, "r²SCAN": 204.3, "PBEsol": 86.2, "LDA": 64.1, "HSE06": 169.6, "methods_agree_on_the_sign": "yes"}, "zinc blende": {"r²SCAN+rVV10": 97.6, "r²SCAN": 98.5, "PBEsol": 89.6, "LDA": 91.5, "HSE06": 104.0, "methods_agree_on_the_sign": "yes"}}, "lowest_of_these": {"r²SCAN+rVV10": "wurtzite", "r²SCAN": "wurtzite", "PBEsol": "wurtzite", "LDA": "wurtzite", "HSE06": "wurtzite"}, "changes": {"from": "AlN with Sc on 25% of the cation sites, stress-free", "the layered hexagonal (held flat) phase's energy over the wurtzite phase's, in meV per formula unit": {"r²SCAN+rVV10": 5.6, "r²SCAN": 6.1, "PBEsol": 8.0, "LDA": 7.9, "HSE06": 9.6, "methods_agree_on_the_sign": "yes"}, "the rock salt phase's energy over the wurtzite phase's, in meV per formula unit": {"r²SCAN+rVV10": 4.4, "r²SCAN": 1.9, "PBEsol": 11.7, "LDA": 10.7, "HSE06": 9.3, "methods_agree_on_the_sign": "too close to tell"}, "the zinc blende phase's energy over the wurtzite phase's, in meV per formula unit": {"r²SCAN+rVV10": -2.2, "r²SCAN": -0.4, "PBEsol": -3.8, "LDA": -5.0, "HSE06": 0.3, "methods_agree_on_the_sign": "too close to tell"}, "the wurtzite phase's gap, in eV": {"r²SCAN+rVV10": -0.06, "r²SCAN": -0.07, "PBEsol": -0.06, "LDA": -0.07, "HSE06": -0.04, "methods_agree_on_the_sign": "yes"}, "the wurtzite phase's last filled and first empty levels, in eV": {"HSE06": [0.02, -0.02]}}, "phases": {"wurtzite": {"search": "PET-MAD relaxed 251 starts, of which 247 kept this phase, and r²SCAN+rVV10 refined 18.", "r²SCAN+rVV10": {"a_A": 3.217, "c_A": 4.95, "c_over_a": 1.539, "mean_u": 0.3886, "least_and_most_buckling_of_a_column_A": [0.31, 0.76], "volume_per_cation_site_A3": 22.18, "by_element": {"Al": {"coordination": 4.0, "bond_A": 1.891, "bader_charge_e": 2.5}, "Be": {"coordination": 3.0, "bond_A": 1.699, "bader_charge_e": 1.73}, "Sc": {"coordination": 4.0, "bond_A": 2.069, "bader_charge_e": 1.89}, "N": {"coordination": 3.7, "bond_A": 1.904, "bader_charge_e": -2.34}, "O": {"coordination": 2.8, "bond_A": 1.829, "bader_charge_e": -1.68}}}, "r²SCAN": {"a_A": 3.221, "c_A": 4.964}, "PBEsol": {"a_A": 3.223, "c_A": 4.94}, "LDA": {"a_A": 3.198, "c_A": 4.89}, "gap_eV": {"r²SCAN+rVV10": 3.87, "r²SCAN": 3.9, "PBEsol": 3.37, "LDA": 3.33, "HSE06": 4.77}, "lowest_sites_found": [{"what": "O", "bonded_sites": ["Al", "Al", "Be", "Sc"], "nearest_dopant_A": 1.9}, {"what": "O", "bonded_sites": ["Al", "Al", "Be", "Sc"], "nearest_dopant_A": 1.9}, {"what": "O", "bonded_sites": ["Al", "Al", "Be", "Be"], "nearest_dopant_A": 1.9}, {"what": "O", "bonded_sites": ["Al", "Al", "Be", "Sc"], "nearest_dopant_A": 1.9}]}, "layered hexagonal (held flat)": {"r²SCAN+rVV10": {"a_A": 3.349, "c_A": 4.307, "c_over_a": 1.286, "mean_u": 0.5, "least_and_most_buckling_of_a_column_A": [0.0, 0.0], "volume_per_cation_site_A3": 20.92, "by_element": {"Al": {"coordination": 4.4, "bond_A": 1.945, "bader_charge_e": 2.52}, "Be": {"coordination": 3.0, "bond_A": 1.752, "bader_charge_e": 1.75}, "Sc": {"coordination": 4.8, "bond_A": 2.102, "bader_charge_e": 1.89}, "N": {"coordination": 4.3, "bond_A": 1.965, "bader_charge_e": -2.35}, "O": {"coordination": 2.6, "bond_A": 1.833, "bader_charge_e": -1.68}}}, "r²SCAN": {"a_A": 3.353, "c_A": 4.317}, "PBEsol": {"a_A": 3.358, "c_A": 4.288}, "LDA": {"a_A": 3.332, "c_A": 4.245}, "gap_eV": {"r²SCAN+rVV10": 2.34, "r²SCAN": 2.36, "PBEsol": 1.93, "LDA": 1.88, "HSE06": 3.2}, "last_filled_and_first_empty_levels'_shifts_from_the_wurtzite_phase_eV": {"HSE06": [1.21, -0.35]}}, "rock salt": {"search": "PET-MAD relaxed 251 starts, of which 251 kept this phase, and r²SCAN+rVV10 refined 18.", "r²SCAN+rVV10": {"a_A": 4.165, "volume_per_cation_site_A3": 18.07, "by_element": {"Al": {"coordination": 5.8, "bond_A": 2.043, "bader_charge_e": 2.53}, "Sc": {"coordination": 5.9, "bond_A": 2.147, "bader_charge_e": 1.91}, "Be": {"coordination": 3.0, "bond_A": 1.741, "bader_charge_e": 1.73}, "N": {"coordination": 5.4, "bond_A": 2.036, "bader_charge_e": -2.37}, "O": {"coordination": 4.3, "bond_A": 2.039, "bader_charge_e": -1.62}}}, "r²SCAN": {"a_A": 4.172}, "PBEsol": {"a_A": 4.165}, "LDA": {"a_A": 4.129}, "gap_eV": {"r²SCAN+rVV10": 2.28, "r²SCAN": 2.31, "PBEsol": 1.81, "LDA": 1.74, "HSE06": 3.14}, "last_filled_and_first_empty_levels'_shifts_from_the_wurtzite_phase_eV": {"HSE06": [0.93, -0.69]}, "lowest_sites_found": [{"what": "O", "bonded_sites": ["Al", "Al", "Al", "Be", "Sc", "Sc"], "nearest_dopant_A": 2.1}, {"what": "O", "bonded_sites": ["Al", "Al", "Be", "Sc", "Sc", "Sc"], "nearest_dopant_A": 2.1}, {"what": "O", "bonded_sites": ["Al", "Be", "Be", "Sc", "Sc", "Sc"], "nearest_dopant_A": 2.1}, {"what": "O", "bonded_sites": ["Al", "Al", "Al", "Al", "Be", "Sc"], "nearest_dopant_A": 2.1}]}, "zinc blende": {"search": "PET-MAD relaxed 251 starts, of which 251 kept this phase, and r²SCAN+rVV10 refined 18.", "r²SCAN+rVV10": {"a_A": 4.46, "volume_per_cation_site_A3": 22.18, "by_element": {"Al": {"coordination": 4.0, "bond_A": 1.9, "bader_charge_e": 2.49}, "Sc": {"coordination": 4.0, "bond_A": 2.054, "bader_charge_e": 1.88}, "Be": {"coordination": 3.1, "bond_A": 1.731, "bader_charge_e": 1.74}, "N": {"coordination": 3.8, "bond_A": 1.913, "bader_charge_e": -2.33}, "O": {"coordination": 2.9, "bond_A": 1.857, "bader_charge_e": -1.6}}}, "r²SCAN": {"a_A": 4.468}, "PBEsol": {"a_A": 4.463}, "LDA": {"a_A": 4.424}, "gap_eV": {"r²SCAN+rVV10": 3.24, "r²SCAN": 3.29, "PBEsol": 2.74, "LDA": 2.7, "HSE06": 4.05}, "last_filled_and_first_empty_levels'_shifts_from_the_wurtzite_phase_eV": {"HSE06": [-0.12, -0.84]}, "lowest_sites_found": [{"what": "O", "bonded_sites": ["Al", "Be", "Sc", "Sc"], "nearest_dopant_A": 1.9}, {"what": "O", "bonded_sites": ["Al", "Be", "Sc", "Sc"], "nearest_dopant_A": 1.9}, {"what": "O", "bonded_sites": ["Al", "Al", "Be", "Be"], "nearest_dopant_A": 1.9}, {"what": "O", "bonded_sites": ["Be", "Be", "Sc", "Sc"], "nearest_dopant_A": 1.9}]}}, "r²SCAN+rVV10_structure_of_the_wurtzite_phase": {"cell_A": [[9.65, 0.0, 0.0], [0.0, 11.143, 0.0], [0.0, 0.0, 9.901]], "fractional_positions": {"Al": "0.0001 0.9996 0.0002; 0.1662 0.2513 0.9968; 0.9993 0.1627 0.2486; 0.1630 0.4055 0.2443; 0.9924 0.9997 0.5016; 0.1512 0.2514 0.4954; 0.9947 0.1614 0.7493; 0.0067 0.4896 0.9832; 0.1562 0.9183 0.2572; 0.9932 0.4981 0.5074; 0.1526 0.7501 0.5038; 0.9878 0.6562 0.7486; 0.1587 0.9158 0.7478; 0.3320 0.1718 0.2604; 0.5027 0.4105 0.2553; 0.5116 0.2499 0.4983; 0.3315 0.4953 0.0027; 0.4979 0.7489 0.9990; 0.5071 0.9203 0.2578; 0.5085 0.7499 0.5056; 0.5045 0.9135 0.7462; 0.8446 0.2438 0.9952; 0.6717 0.1616 0.2556; 0.6749 0.9977 0.5053; 0.8352 0.2519 0.5041; 0.6815 0.1673 0.7460; 0.8359 0.7415 0.0048; 0.8369 0.9176 0.2530; 0.6745 0.5043 0.5019; 0.8324 0.7480 0.5007; 0.6728 0.6712 0.7596; 0.8400 0.9099 0.7492", "Be": "0.1619 0.4421 0.7629; 0.9971 0.7071 0.2732; 0.8856 0.3912 0.7603; 0.6235 0.5230 0.0153", "Sc": "0.1475 0.7473 0.9983; 0.3314 0.0007 0.0029; 0.5094 0.2586 0.9992; 0.3319 0.9949 0.4839; 0.3308 0.1688 0.7316; 0.5074 0.4218 0.7420; 0.3260 0.6704 0.2457; 0.3224 0.4925 0.4884; 0.3283 0.6661 0.7412; 0.6750 0.9949 0.9897; 0.8339 0.4166 0.2416; 0.6696 0.6697 0.2388", "N": "0.9986 0.0020 0.1925; 0.1655 0.2431 0.1913; 0.9946 0.1630 0.4405; 0.1384 0.4082 0.4311; 0.9967 0.0008 0.6920; 0.0061 0.1631 0.9401; 0.1715 0.4137 0.9355; 0.1463 0.7575 0.2068; 0.9944 0.6627 0.4414; 0.1456 0.9114 0.4464; 0.0033 0.4911 0.6994; 0.1431 0.7525 0.6986; 0.9791 0.6469 0.9375; 0.1563 0.9225 0.9375; 0.3317 0.0025 0.2262; 0.5031 0.2441 0.2117; 0.3298 0.1857 0.4569; 0.5175 0.4143 0.4502; 0.3323 0.9850 0.6967; 0.5201 0.2435 0.6897; 0.3283 0.1760 0.9399; 0.5029 0.4359 0.9471; 0.3305 0.4820 0.2032; 0.4966 0.7667 0.1881; 0.3308 0.6804 0.4635; 0.5194 0.9107 0.4476; 0.3132 0.4860 0.6939; 0.5156 0.7514 0.6958; 0.3344 0.6606 0.9611; 0.4992 0.9058 0.9351; 0.6702 0.9996 0.2015; 0.8348 0.2383 0.1866; 0.6741 0.1630 0.4481; 0.8306 0.4165 0.4507; 0.6745 0.9984 0.7006; 0.8428 0.2533 0.6943; 0.6851 0.1726 0.9345; 0.6531 0.4925 0.1787; 0.8519 0.7564 0.1954; 0.6683 0.6653 0.4480; 0.8340 0.9140 0.4461; 0.8322 0.7474 0.6930; 0.6644 0.6638 0.9548; 0.8515 0.9023 0.9397", "O": "0.1429 0.2392 0.6787; 0.0149 0.4780 0.1663; 0.8673 0.3941 0.9272; 0.6712 0.5219 0.6853"}}, "run_times": ["one phase's search with PET-MAD, and its r²SCAN+rVV10 relaxations in our DFT code, 6 runs (96 atoms): 691 to 7,586 s each on 8 vCPUs (AMD EPYC 9755, Intel Xeon).", "one route's r²SCAN+rVV10 relaxations and elastic bands in our DFT code, with starts and steps from PET-MAD (96 atoms): 662 s on 8 vCPUs (AMD EPYC 9755).", "r²SCAN+rVV10 single points in our DFT code, with a search for lower electronic states and Bader charges (96 atoms): 759 s on 8 vCPUs (AMD EPYC 9755).", "the phases, bands and saddle relaxed again in r²SCAN, in our DFT code, with steps from PET-MAD (96 atoms): 485 s on 8 vCPUs (AMD EPYC 9755).", "r²SCAN single points in our DFT code, with a search for lower electronic states (96 atoms): 279 s on 8 vCPUs (AMD EPYC 9755).", "the phases, bands and saddle relaxed again in PBEsol, in our DFT code, with steps from PET-MAD (96 atoms): 505 s on 8 vCPUs (AMD EPYC 9755).", "PBEsol single points in our DFT code, with a search for lower electronic states (96 atoms): 87 s on 8 vCPUs (AMD EPYC 9755).", "the phases, bands and saddle relaxed again in LDA, in our DFT code, with steps from PET-MAD (96 atoms): 432 s on 8 vCPUs (AMD EPYC 9755).", "LDA single points in our DFT code, with a search for lower electronic states (96 atoms): 60 s on 8 vCPUs (AMD EPYC 9755).", "HSE06 single points in our DFT code, with a search for lower electronic states (96 atoms): 36 s on one H100."]}